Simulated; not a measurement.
{"material": "amorphous As₃₃Ge₃₂Se₃₅", "nominal_atomic_percent": {"As": 33.0, "Ge": 32.0, "Se": 35.0}, "how_its_cells_were_made": "A learned potential (a NEP) cooled 6 melts of about 100 atoms (starting temperature 1200 K) at 0.7 K/ps, under 0.3 GPa, and another, PET-MAD, annealed them. VASP, in r²SCAN+rVV10 without spin, then relaxed each glass's atoms and volume at 0 K. The melts were cooled under a load, which was chosen to bring six trial glasses near their measured densities. So fast a quench leaves more disorder than a real glass has, and the composition may really crystallise or unmix.", "cells": 6, "density": {"method": "The volume that VASP's r²SCAN+rVV10 gave after the learned potential's quench.", "known_error": "It was about 4% under the measured density in 32 chalcogenide glasses and films.", "g_per_cm3": 4.71}, "thermal_conductivity": {"method": "Calculated by the harmonic theory of Allen and Feldman, in r²SCAN+rVV10 without spin, by our plane-wave PAW DFT code. That relaxed each cell's atoms again at its volume, to 0.003 eV/Å, and found its force constants by perturbation theory, at 300 eV and Γ. They were interpolated to 4×4×4 wavevectors, with the long-ranged forces of the Born charges. Those forces are left out in cells 3, 5 and 6, where the filled and empty levels at that k-point, which may be a defect's, lie within 0.5 eV, and the levels there are smeared by 0.05 eV. A mode's diffusivity sums its couplings to the others by the heat flux, and we gave that sum's delta function a Gaussian's standard deviation of 0.43 to 0.46 meV, which is four spacings of the lower half of the modes. The modes have Bose–Einstein statistics, and the structure is frozen at every temperature. Anharmonicity, the long free paths of sound waves, any electrons' heat and a film's interfaces are left out.", "known_error": "It usually reads low, and it failed its check on changes. For about 35 chalcogenide glasses and films at room temperature, it gave a median of about 0.75 of the measured value, and 0.6 to 1.15 for eight in ten. Most bulk selenides read about 0.7, as did Ge₂Sb₂Te₅, the best-measured film, while one laboratory's films and two Te-rich glasses mostly read high. It followed the changes among bulk Ge–Ga–Se glasses, but among like tellurides it did worse than assuming none. Other temperatures are unchecked, and many such glasses soften or crystallise below 600 K.", "numerical_tests": "In tests on about ten chalcogenide cells, another k-point moved the value at 300 K by up to 4%, and the recommended 500 eV by about 1% at most. Leaving out the Born charges' forces lowered it by 2 to 6%. VASP's force constants, with our own sum, gave 7% more in one cell. Twice the atoms moved GeSe₂'s by −1 ± 3%.", "at_300_k_w_per_m_k": 0.183, "its_standard_error_over_the_cells": 0.004, "by_cell_at_300_k_w_per_m_k": {"1": 0.182, "2": 0.192, "3": 0.18, "4": 0.171, "5": 0.195, "6": 0.18}, "thermal_diffusivity_at_300_k_mm2_per_s": 0.125, "by_temperature_w_per_m_k": {"100 K": 0.163, "150 K": 0.175, "200 K": 0.179, "250 K": 0.182, "300 K": 0.183, "400 K": 0.185, "500 K": 0.186, "600 K": 0.186}}, "minimum_thermal_conductivity": {"method": "Cahill and Pohl's formula, for comparison, with the speeds of sound from Voigt's averages of VASP's r²SCAN+rVV10 elastic constants. For those a learned potential proposed how the ions follow a strain.", "known_error": "It reads high. For about 35 chalcogenides, the value at 300 K was a median 1.3 times the measured one, and 1.1 to 2.1 for eight in ten. Such cells' Young's moduli average about 14% under the measured ones, so the speeds are probably a little low.", "longitudinal_and_transverse_speeds_km_per_s": [2.79, 1.55], "at_300_k_w_per_m_k": 0.36, "at_high_temperature_w_per_m_k": 0.37}, "thermodynamics": {"method": "Our harmonic sums over the same r²SCAN+rVV10 modes of our DFT code, at constant volume.", "known_error": "They weren't checked against measurements. They leave out anharmonicity, expansion, the glass transition and the configurational entropy.", "heat_capacity_j_per_g_k": {"100 K": 0.222, "150 K": 0.27, "200 K": 0.293, "250 K": 0.305, "300 K": 0.312, "400 K": 0.32, "500 K": 0.323, "600 K": 0.325}, "vibrational_entropy_at_300_k_j_per_k_and_mole_of_atoms": 38.6, "zero_point_energy_mev_per_atom": 28.1}, "vibrations": {"method": "Our sums over the same harmonic r²SCAN+rVV10 modes and Allen–Feldman diffusivities of our DFT code, with the cells pooled. A participation ratio is 1 where all atoms share a mode's energy equally.", "known_error": "They weren't checked against measurements. In four cells of various glasses, VASP's wavenumbers agreed within about 5 cm⁻¹ (root mean square). So small a cell describes the lowest band poorly, and overstates a localised mode's participation ratio.", "columns": ["per cent of the modes", "their mean diffusivity in mm²/s", "per cent of the conductivity at 300 K", "their mean participation ratio at Γ", "per cent of the infrared intensity at Γ, by the Born charges of cells 1, 2 and 4"], "by_wavenumber_per_cm": {"0 to 20": [1.0, 0.807, 7.1, 0.33, 0.1], "20 to 40": [6.0, 0.364, 18.5, 0.44, 1.3], "40 to 60": [9.1, 0.268, 20.6, 0.48, 1.7], "60 to 80": [10.5, 0.204, 18.0, 0.47, 3.5], "80 to 100": [10.1, 0.159, 13.4, 0.48, 4.9], "100 to 120": [8.3, 0.12, 8.2, 0.44, 4.4], "120 to 140": [5.9, 0.074, 3.6, 0.33, 4.9], "140 to 160": [3.2, 0.035, 0.9, 0.18, 4.8], "160 to 180": [4.6, 0.037, 1.4, 0.17, 6.7], "180 to 200": [6.1, 0.035, 1.7, 0.17, 11.2], "200 to 220": [6.6, 0.026, 1.4, 0.16, 10.1], "220 to 240": [8.9, 0.029, 2.0, 0.19, 15.0], "240 to 260": [8.5, 0.027, 1.7, 0.17, 13.2], "260 to 280": [6.2, 0.025, 1.1, 0.14, 8.3], "280 to 300": [4.1, 0.015, 0.5, 0.07, 8.7], "300 to 320": [0.9, 0.005, 0.0, 0.05, 1.3]}}, "dielectric_response": {"method": "Perturbation theory in r²SCAN+rVV10 by our DFT code, on one shifted k-point, with the ions' part from the harmonic modes at Γ. One soft mode can dominate that part in a cell, so these are medians over cells 1, 2 and 4.", "known_error": "These weren't checked against measurements, and defect levels in a quenched cell's gap can inflate them. In 99 chalcogenide cells the electronic constant was a median 6% above that of a method in VASP, and the static one 9%. In cells 1 and 4, the program warned that the k-points may be too few for this response.", "electronic_dielectric_constant": 11.9, "static_dielectric_constant": 18.4, "mean_born_charges_e": {"As": -0.12, "Ge": 2.05, "Se": -1.7}}, "run_times": ["r²SCAN+rVV10 relaxation, perturbation theory with a field and Allen–Feldman sums in our DFT code, 3 runs (97 to 103 atoms): 955 to 1,173 s each on 16 vCPUs (AMD EPYC).", "r²SCAN+rVV10 relaxation, perturbation theory and Allen–Feldman sums in our DFT code, 3 runs (97 to 103 atoms): 787 to 976 s each on 16 vCPUs (AMD EPYC)."]}